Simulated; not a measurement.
{"formula": "Ba2CaF6", "space_group": "Immm", "property": "point defect", "of": {"defect": "Ba vacancy"}, "method": {"name": "r²SCAN supercell at one k-point, searched from several starting structures in PBEsol, corrected for its size, and set against HSE06's band edges", "program": "VASP 6.6.1, with our DFT code for the band edges and the permittivity, and pydefect 0.10.1 for the correction"}, "notes": ["Charges from +2 to −2 were calculated, in a supercell of 72 atoms whose images lie 10.3 Å apart. There, at one mean-value k-point, away from Γ, VASP relaxed 30 defect structures with PBEsol, and then, with r²SCAN, the best at each charge that the defect held. A relaxation stops, often at its first step in the second functional, once it is predicted to gain under 4 meV more in the first or 8 meV in the second, and that gain is counted. One that runs out of steps may have up to 50 meV left. The size correction (after Kumagai and Oba) uses a static permittivity of 7.6 to 11.1 by axis.", "Only the nearest neighbours are listed, so longer bonds may be left out.", "The remaining notes are on the crystal's structure and ground state.", "The gap of a halide in r²SCAN is typically 25 to 35% too narrow, by our tests."], "caution": "Some of these results are doubtful; see the notes after them.", "structure": {"cell": {"a": 4.219, "b": 5.993, "c": 12.493}, "sites": [["Ba", "4i", 0, 0, 0.3368], ["Ca", "2a", 0, 0, 0], ["F", "4h", 0, 0.278, 0.5], ["F", "8l", 0, 0.2347, 0.1536]], "relaxed_in": "r²SCAN", "starting_structure": "a calculated one from the Alexandria database"}, "values": {"stable_charges": null, "transition_levels": null, "formation_energy_with_fermi_level_at_valence_band_top_eV": null, "formation_energy_with_fermi_level_in_mid_gap_eV": null}, "ground_state": {"method": "r²SCAN", "program": "our DFT code", "energy_above_hull_meV_per_atom": 43, "magnetic_order": "none"}, "notes_on_the_results": {"notes": ["The band edges are HSE06's, by our DFT code, 8.7 eV apart. Aligned by the mean electrostatic potential, HSE06's valence-band top lies 1.02 eV below r²SCAN's, and its conduction-band bottom 0.39 eV above r²SCAN's, whose gap is 7.25 eV with the supercell's settings. Unless it is said below, a deep level stays put while those edges move, so its depth changes by that edge's shift.", "The defect's levels aren't settled, since at a charge of +1 a run didn't finish or didn't settle.", "The study goes on without counting those runs of the defect, so none of the numbers below is settled. That leaves no calculated state at a charge of +1, though one there may be stable. It may lie far lower, so any formation energy below may be far too high, and any charge beyond those that were calculated is a guess. As the Fermi level rises through the gap, the defect's charge goes from +2 to −1, then −2. (+2/−1) isn't settled: at a charge of +1, a state that holds its electron may be missing. Whatever that state's energy, the charges +2 and 0 cross 1.04 eV above the valence-band top and 7.62 eV below the conduction-band bottom. (−1/−2) lies 3.35 eV above the valence-band top and 5.30 eV below the conduction-band bottom: its hole traps itself on a pair of F that were 2.55 Å apart. That comes from the closed shell's own orbital, counted from the band edge, which avoids the self-interaction that spreads such a carrier. This level moves with that edge, so HSE06's shift is no part of its depth.", "At a charge of −2, its 8 nearest F (at first 2.63 to 2.69 Å away) move about 0.25 Å outwards. At a charge of +2, one F atom nearby moves 1.6 Å towards the site, and then has 2 F at 1.70 to 1.73 Å, while one other F atom moves 1.6 Å towards the site, and 4 atoms have between them formed 2 F–F bonds of 1.69 Å. At a charge of −1 the defect has the trapped hole. It is shared by two F, which close from 2.55 to 1.98 Å and hold 65% and 32% of its orbital.", "Formation energy, not settled: −1.85 eV with the Fermi level in mid-gap (1.30 eV at the valence-band top and −10.51 eV at the conduction-band bottom), under the conditions of growth that favour the defect most, with a chemical potential, counted from the element at 0 K, of −10.37 eV for Ba, in equilibrium with F₂ gas at 1000 K and 1 bar and solid BaF₂ from the Materials Project. Under the conditions that favour it least, it costs 10.37 eV more. Where the energy is below zero, the defect would form until it had moved the Fermi level. These energies put the crystal 43 meV per atom above its competing phases of other formulas, so it is taken as level with them, which narrows the chemical potentials' range or fixes them.", "At a charge of −1 the defect can capture an electron from the conduction-band bottom, which frees 5.30 eV. Its luminescence isn't settled, since its levels aren't, so these numbers are only for information. The atoms then move, by 4.5 amu^½ Å in mass-weighted distance, and give 2.56 eV to phonons, so the emission peaks at 2.75 eV. Of that relaxation, 0.52 eV is the correction for the cell's size, mostly for the ions' polarisation beyond it. The motion and its forces are only those within the cell. By the forces that set off that motion, the phonons' mean energy is 50 meV, and so the Huang–Rhys factor is 51. That makes the band 0.84 eV wide at half its height in the cold, and 0.98 eV at 300 K. The two states' parabolas cross 0.74 eV up, which is the classical barrier to capture without light. Any error in HSE06's gap passes into these energies.", "At a charge of +2 and 0 at least one starting structure didn't settle, or rearranged the whole cell, and is left out. At a charge of 0 or above, the vacancy's holes can bond the anions around it in many ways. So further starting structures brought those anions together, or moved one towards the empty site. The most promising new structures, if any, were also relaxed in r²SCAN, and count where it finds them clearly lower. A still lower one isn't ruled out.", "These further numbers aren't settled. With a calculated band mass of 0.53 free-electron masses, a hydrogen-like model would bind the electron at a charge of +1 by roughly 0.38 eV, though it doesn't hold for so tight an orbit."], "on_the_method": {"known_error": "This sort of defect wasn't checked systematically, but donors' levels deeper than 0.1 eV were 0.4 eV from measured ones on average, and anion vacancies' 0.6 eV; formation energies were 0.5 eV off for Schottky and Frenkel pairs, nearly all in halides, and a like calculation of neutral oxygen vacancies was 0.8 eV off."}}, "run_times": {"this_property": ["Our DFT code, r²SCAN single point (9 atoms, 64 k-points): 6 s on 4 vCPUs (Intel Xeon).", "Our DFT code, HSE06 single point with band energies (9 atoms, 48 k-points, bands at 5 k-points): 29 s on 16 vCPUs (AMD EPYC).", "Our DFT code, r²SCAN single point with band energies (9 atoms, 135 k-points, bands at 4 k-points): 9 s on 4 vCPUs (Intel Xeon).", "Our DFT code, r²SCAN DFPT Γ-point phonons, permittivity and Born charges with their ground state (9 atoms, 64 k-points, further k-points of its own for the field's response): 17 s on 16 vCPUs (AMD EPYC).", "pydefect, finite-size charge corrections, 27 runs: 2 to 4 s each on 4 vCPUs, summing to 69 s.", "Its runs, timed or not, include those on the perfect crystal, and any on an element, but not those behind its hull of competing phases."]}}